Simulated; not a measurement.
{"formula": "HfB2", "space_group": "P6/mmm", "property": "relaxed structure and ground state", "method": {"name": "vdW-DF2", "program": "VASP 6.6.1", "in_general": "The crystal is relaxed with density functional theory in VASP, a plane-wave PAW code, using vdW-DF2, a nonlocal van der Waals functional, with spin. DFT starts from a learned potential's guess (PET-MAD or PET-OMat) where that lies near the starting structure, and from the starting structure too where the guess goes far. A few collinear magnetic orders are tried wherever a moment survives, and the relaxation keeps the starting symmetry unless such an order lowers it. All this is at 0 K, for perfectly ordered crystals, without zero-point energy, spin–orbit coupling or a Hubbard U. VASP gives the energies, forces and stresses, and our own optimiser moves the atoms and the cell, with the stress corrected for the finite cutoff."}, "values": {"volume_Å3_per_atom": 10.33, "density_g_per_cm3": 10.72, "formation_energy_eV_per_atom": -0.804, "band_gap_eV": 0.0, "magnetic_order": "none"}, "structure": {"cell": {"a": 3.161, "c": 3.583}, "sites": [["Hf", "1a", 0, 0, 0], ["B", "2d", "1/3", "2/3", 0.5]], "relaxed_in": "vdW-DF2", "starting_structure": "a measured one from the Crystallography Open Database", "before_relaxation": {"space_group": "P6/mmm", "cell": {"a": 3.14, "c": 3.48}, "sites": [["Hf", "1a", 0, 0, 0], ["B", "2d", "1/3", "2/3", 0.5]]}}, "measured": ["Measured at an unlisted temperature: a = 3.140 Å and c = 3.480 Å (Holleck, Journal of Nuclear Materials, 1967; COD 1510711). The relaxed volume is 4.3% larger."], "notes_on_the_results": {"notes": ["Relaxed HfB₂: space group P6/mmm, 3 atoms in the primitive cell, 10.33 Å³ per atom, 10.72 g/cm³", "Neighbours: Hf has 12 B at 2.56 Å and 8 Hf (6 at 3.16 and 2 at 3.58 Å). B has 3 B at 1.82 Å and 6 Hf at 2.56 Å.", "Formation energy: −0.804 eV per atom, from hcp Hf (space group P6_3/mmc) and α-rhombohedral B (space group R-3m).", "Magnetism: no moments. No lower state came from starting with parallel spins.", "Band gap (vdW-DF2): none, so it is a metal. Its electrons could fill whole bands, but these overlap the next by at least 1.32 eV. The density of states at the Fermi level, averaged over about 0.1 eV, is 0.10 per eV per atom."]}, "run_times": {"this_calculation": ["VASP, vdW-DF2 single point, 3 runs (3 atoms, light settings): from 11 s (900 k-points) to 34 s (180 k-points, spin-polarised) on 16 vCPUs, summing to 76 s.", "The learned potential PET-OMat, finite-difference Hessian to precondition DFT's relaxation, 2 runs (3 atoms): 7 to 8 s each on 4 vCPUs.", "VASP, vdW-DF2 relaxation, 2 runs (3 atoms): 32 s (9×9×9 k-mesh, 4 steps) and 86 s (4,335 k-points, 3 steps) on 16 vCPUs.", "VASP, vdW-DF2 single point with band energies (3 atoms, 1,617 k-points, bands at 288 k-points): 27 s on 16 vCPUs (Intel Xeon).", "Together these used 60 vCPU-minutes."]}}